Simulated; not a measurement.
{"formula": "LaZn3N3", "space_group": "P6_3/mmc", "property": "relaxed structure and formation energy", "method": {"name": "r²SCAN", "program": "dft", "known_error": "On compounds other than oxides and halides in our tests, it missed measured formation enthalpies by 0.06 eV per atom and volumes by 1.6% on average. Its competing phases and elements may have used any of our builds. Put on one zero, their energies agreed within 0.13 meV per atom in nine of ten, but about one magnetic run in fifty ended in another state."}, "notes": ["The hull is built from a list of measured and predicted phases of these elements, in the same method. Most of those were relaxed by a learned potential and then loosely by DFT, which in a few left the potential's cell as it was.", "A label such as Zn1 counts that element's sites, in the structure's order.", "The formation energy is relative to double hcp La, hcp Zn and N₂ molecules.", "Our list of phases has no other structure of this formula, so none was compared."], "values": {"formation_energy_eV_per_atom": -0.475, "energy_above_hull_meV_per_atom": 14, "cohesive_energy_eV_per_atom": 3.72, "band_gap_eV": 1.08, "gap_is_direct": true, "least_direct_gap_eV": 1.08, "density_g_per_cm3": 6.72, "volume_Å3_per_atom": 13.31, "magnetic_order": "none", "dimensions_of_bonding": 3, "is_polar": false, "nearest_neighbours_Å": {"Zn–N": 2.0, "La–N": 2.54}, "neighbours": {"La": "6 N at 2.54 Å, 6 Zn at 3.14 Å and 6 La at 3.49 Å [LaN₆ octahedron, angles 87 to 93°]", "Zn1": "3 N at 2.02 Å [ZnN₃ trigonal plane]", "Zn2": "4 N (1 at 2.00 and 3 at 2.20 Å), 3 Zn at 2.84 Å and 3 La at 3.14 Å [ZnN₄ tetrahedron, uneven bonds, angles 105 to 113°]", "N1": "5 Zn (2 at 2.00 and 3 at 2.02 Å)", "N2": "3 Zn at 2.20 Å and 3 La at 2.54 Å"}, "lowest_mixture_of_other_formulas": [{"formula": "La2Zn2N3", "space_group": "C2/m", "share_of_atoms": 0.5, "formation_energy_eV_per_atom": -0.95, "structure_is_from": "Alexandria"}, {"formula": "Zn3N2", "space_group": "Ia-3", "share_of_atoms": 0.476, "formation_energy_eV_per_atom": -0.029, "structure_is_from": "the Materials Project"}, {"formula": "N2", "space_group": "Pa-3", "share_of_atoms": 0.024, "formation_energy_eV_per_atom": -0.016, "structure_is_from": "the Materials Project"}], "energy_above_that_mixture_meV_per_atom": 14}, "structure": {"cell": {"a": 3.494, "c": 17.623}, "sites": [["La", "2a", 0, 0, 0], ["Zn", "2c", "1/3", "2/3", 0.25], ["Zn", "4f", "1/3", "2/3", 0.6367], ["N", "2d", "1/3", "2/3", 0.75], ["N", "4f", "1/3", "2/3", 0.0876]], "relaxed_in": "r²SCAN", "before_relaxation": {"source": "a guess, made by putting other elements into a structure that a learned potential had relaxed, and scaling its cell", "space_group": "P6_3/mmc", "cell": {"a": 3.471, "c": 17.64}, "sites": [["La", "2a", 0, 0, 0], ["Zn", "2c", "1/3", "2/3", 0.25], ["Zn", "4f", "1/3", "2/3", 0.6311], ["N", "2d", "1/3", "2/3", 0.75], ["N", "4f", "1/3", "2/3", 0.0761]]}}, "notes_on_the_results": {"notes": ["DFT reaches this structure both by itself and after a learned potential has taken the relaxation's first steps. No distortion of lower symmetry was looked for, except any that an order of spins or orbitals brings, so the crystal may be unstable against one.", "Through its 6 N, La shares edges with 6 La and 6 Zn, and corners with 6 Zn. Through its 3 N, Zn1 shares corners with 12 Zn (Zn–N–Zn 90 to 120°). Through its 4 N, Zn2 shares edges with 3 La, and corners with 3 La and 10 Zn (Zn–N–Zn 90 to 180°).", "No moments survive from a start with parallel spins.", "The band gap is direct, at Γ.", "At its size, the gap in r²SCAN is typically 20 to 40% too narrow, by our tests, and can be under half the real one."]}, "run_times": {"relaxation_and_ground_state": ["The learned potential PET-MAD, first guess at the structure, which DFT may not use (14 atoms): 23 s on 4 vCPUs (Intel Xeon).", "r²SCAN single point, 3 runs (14 atoms): from 18 s (363 k-points) to 19 s (98 k-points, spin-polarised) on 4 vCPUs (AMD EPYC), summing to 56 s.", "r²SCAN relaxation, 2 runs (14 atoms, 98 k-points): 20 s (6 steps) and 20 s (5 steps) on 4 vCPUs (AMD EPYC).", "r²SCAN single point with band energies, 2 runs (14 atoms, 98 k-points): 11 s (bands at 3 k-points) and 16 s (bands at 52 k-points) on 4 vCPUs (AMD EPYC).", "Together these used 9.7 vCPU-minutes."]}}